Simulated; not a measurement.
{"formula": "C2H3N3O5SZn2", "space_group": "Pnma", "property": "relaxed structure and formation energy", "method": {"name": "r²SCAN+rVV10", "program": "dft", "known_error": "On molecular and organic crystals with hydrogen in our tests, none with a Hubbard U, it put 14 formation energies 0.1 eV per atom below their measured enthalpies, and made volumes 5% too small, on average. Its competing phases and elements may have used any of our builds. Put on one zero, their energies agreed within 0.13 meV per atom in nine of ten, but about one magnetic run in fifty ended in another state."}, "notes": ["The hull is built from a list of measured and predicted phases of these elements, in the same method. Most of those were relaxed by a learned potential and then loosely by DFT, which in a few left the potential's cell as it was.", "An organic compound can lie far above the hull and still keep, since its bonds change only over high barriers.", "The groups are judged by their atoms' distances, and leave out bonds to metals.", "A label such as Zn1 counts that element's sites, in the structure's order.", "The formation energy is relative to hcp Zn, graphite, O₂ molecules, N₂ molecules, H₂ molecules and orthorhombic S₈.", "Our list of phases has no other structure of this formula, so none was compared.", "The gap in r²SCAN+rVV10 is typically 20 to 30% too narrow, by our tests."], "structure": {"cell": {"a": 7.258, "b": 6.784, "c": 13.693}, "sites": [["Zn", "4a", 0, 0, 0], ["Zn", "4c", 0.1847, 0.25, 0.4129], ["C", "8d", 0.1296, 0.0935, 0.2123], ["O", "4c", 0.0263, 0.25, 0.6403], ["O", "4c", 0.3491, 0.25, 0.5275], ["O", "4c", 0.4377, 0.25, 0.0317], ["O", "8d", 0.2468, 0.5734, 0.4138], ["N", "4c", 0.1609, 0.25, 0.2708], ["N", "8d", 0.0824, 0.1492, 0.1237], ["H", "4c", 0.2619, 0.25, 0.5817], ["H", "8d", 0.1382, 0.5575, 0.2361], ["S", "4c", 0.3733, 0.25, 0.9287]], "relaxed_in": "r²SCAN+rVV10", "before_relaxation": {"source": "a measured one from the Crystallography Open Database", "space_group": "Pnma", "cell": {"a": 7.318, "b": 6.812, "c": 13.785}, "sites": [["Zn", "4a", 0, 0, 0], ["Zn", "4c", 0.1826, 0.25, 0.4138], ["C", "8d", 0.1272, 0.0942, 0.213], ["O", "4c", 0.0216, 0.25, 0.6396], ["O", "4c", 0.3511, 0.25, 0.5265], ["O", "4c", 0.4387, 0.25, 0.0315], ["O", "8d", 0.2468, 0.5743, 0.4157], ["N", "4c", 0.158, 0.25, 0.2713], ["N", "8d", 0.0805, 0.1487, 0.1246], ["H", "4c", 0.291, 0.25, 0.569], ["H", "8d", 0.1379, 0.5386, 0.2332], ["S", "4c", 0.3721, 0.25, 0.9297]]}}, "values": {"formation_energy_eV_per_atom": -0.861, "energy_above_hull_meV_per_atom": 164, "cohesive_energy_eV_per_atom": 4.45, "band_gap_eV": 4.97, "gap_is_direct": false, "least_direct_gap_eV": 5.0, "density_g_per_cm3": 3.07, "volume_Å3_per_atom": 10.53, "magnetic_order": "none", "covalent_groups_of_non_metals_per_formula_unit": {"C2H2N3": 1, "SO4": 1, "OH": 1}, "dimensions_of_bonding": 3, "is_polar": false, "nearest_neighbours_Å": {"O–H": 0.98, "C–H": 1.08, "C–N": 1.32, "O–S": 1.46, "Zn–O": 1.95}, "neighbours": {"Zn1": "4 O (2 at 2.05 and 2 at 2.24 Å) and 2 N at 2.06 Å [ZnO₄N₂ octahedron, angles 81 to 99°]", "Zn2": "4 O (1 at 1.95, 1 at 1.97 and 2 at 2.24 Å) and 1 N at 1.95 Å [ZnO₄N square pyramid]", "C": "1 H at 1.08 Å and 2 N at 1.32 and 1.35 Å (N–C–N 111°)", "O1": "1 S at 1.46 Å", "O2": "1 H at 0.98 Å and 3 Zn (1 at 1.97 and 2 at 2.05 Å)", "O3": "1 S at 1.49 Å and 1 Zn at 1.95 Å (S–O–Zn 131°)", "O4": "1 S at 1.50 Å and 2 Zn at 2.24 Å", "N1": "2 C at 1.35 Å (104° apart) and 1 Zn at 1.95 Å", "N2": "1 C at 1.32 Å, 1 N at 1.37 Å (C–N–N 107°) and 1 Zn at 2.06 Å", "H1": "1 O at 0.98 Å, facing 1 O at 1.89 Å (O–H···O 156°)", "H2": "1 C at 1.08 Å", "S": "4 O (1 at 1.46, 1 at 1.49 and 2 at 1.50 Å)"}, "shortest_distances_of_other_pairs_Å": {"Zn–Zn": 3.09}, "lowest_mixture_of_other_formulas": [{"formula": "ZnCO3", "space_group": "R-3c", "share_of_atoms": 0.312, "formation_energy_eV_per_atom": -1.623, "structure_is_from": "the Materials Project"}, {"formula": "NH4HCO3", "space_group": "Pccn", "share_of_atoms": 0.312, "formation_energy_eV_per_atom": -0.965, "structure_is_from": "the Materials Project"}, {"formula": "N2", "space_group": "P4_2/mnm", "share_of_atoms": 0.125, "formation_energy_eV_per_atom": -0.047, "structure_is_from": "the Materials Project"}, {"formula": "ZnS", "space_group": "F-43m", "share_of_atoms": 0.125, "formation_energy_eV_per_atom": -0.973, "structure_is_from": "the Materials Project"}, {"formula": "C3H3O3N3", "space_group": "C2/c", "share_of_atoms": 0.125, "formation_energy_eV_per_atom": -0.711, "structure_is_from": "the Materials Project"}], "energy_above_that_mixture_meV_per_atom": 164}, "measured": ["Measured at 90 K: a = 7.318 Å, b = 6.812 Å and c = 13.785 Å (Ouellette et al., Inorganic Chemistry, 2007; COD 4307773). The relaxed volume is 1.9% smaller. In the measured cell, the relaxed fractional coordinates put every atom but H within 0.04 Å of its measured place, and every H within 0.28 Å. A measured place of H is often rough, above all where it was found with X-rays, which hardly see H and put it too near the atom that it is bonded to.", "Measured: volume 10.74 Å³/atom (90 K, diffraction)."], "notes_on_the_results": {"notes": ["DFT reaches this structure both by itself and after a learned potential has taken the relaxation's first steps. No distortion of lower symmetry was looked for, except any that an order of spins or orbitals brings, so the crystal may be unstable against one.", "Through its 4 O and 2 N, Zn1 shares edges with 2 Zn, and corners with 2 Zn (Zn–O–Zn 111°) and 2 S. Through its 4 O and 1 N, Zn2 shares edges with 2 Zn, and corners with 3 S. Through its 4 O, S shares corners with 5 Zn. That count leaves out C.", "The relaxed crystal is itself among the listed phases, and the Materials Project or the COD lists a sample in its space group.", "No moments survive from a start with parallel spins.", "The band gap is indirect, from Γ to a point near k = (0, 0.42, 0). The least direct gap lies at Γ. Here k is in the reciprocal axes of the conventional cell."]}, "run_times": {"relaxation_and_ground_state": ["The learned potential PET-MAD, first guess at the structure, which DFT may not use (64 atoms): 24 s on 4 vCPUs (AMD EPYC).", "r²SCAN+rVV10 single point, 3 runs (64 atoms): from 16 s to 20 s (both of those: 18 k-points, spin-polarised) on 16 vCPUs (AMD EPYC), summing to 53 s.", "r²SCAN+rVV10 relaxation, 2 runs (64 atoms, 9 steps): 24 s (8 k-points) and 26 s (18 k-points) on 16 vCPUs (AMD EPYC).", "r²SCAN+rVV10 single point with band energies, 3 runs (64 atoms, 18 k-points): from 14 s (bands at 7 k-points) to 28 s (bands at 36 k-points) on 16 vCPUs (AMD EPYC), summing to 61 s.", "Together these used 45 vCPU-minutes."]}}